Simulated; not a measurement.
{"formula": "BaCaIn2Sn2", "space_group": "P-3m1", "property": "optical response and colour of a metal", "method": {"name": "r²SCAN", "program": "dft", "known_error": "In our tests on 21 metals, its reflectance near 633 nm missed the measured one by 4 percentage points in the median, but by 19 to 28 in copper, TiN and AuAl₂, and in an earlier test by 38 in VN."}, "notes": ["The spectrum is that of independent particles, without local fields or spin–orbit coupling. The free electrons' damping isn't calculated, but taken as 0.1 eV. The transitions between bands are smeared by 0.1 eV, and their lifetimes, which would smooth peaks and dips, are left out.", "A reflectance is a flat surface's at normal incidence, and the colour is that of its mirror reflection in daylight. They and ε are means over polarisations. The film is free-standing and has that mean ε, and the sunlight is AM1.5G. The sphere is far smaller than the wavelength, and a value for a range is a mean over photon energy. The dip is the lowest clear local minimum from 390 to 750 nm, and its place is only rough.", "The lowest plasmon is taken as the first energy at which ε₁ rises through zero with an ε₂ under 2, or under 5 if that zero is sharp. The strongest peak of energy loss can lie far higher. Over 8 eV ε₁ often grazes zero, so the plasmon can be many eV wide, and another zero could have counted. Its energy hasn't been tested against measurement."], "structure": {"cell": {"a": 4.769, "c": 9.879}, "sites": [["Ba", "1a", 0, 0, 0], ["Ca", "1b", 0, 0, 0.5], ["In", "2d", "1/3", "2/3", 0.2274], ["Sn", "2d", "1/3", "2/3", 0.6905]], "relaxed_in": "r²SCAN", "starting_structure": "a calculated one from the Alexandria database"}, "values": {"unscreened_plasma_energy_of_free_electrons_eV": 3.27, "least_unscreened_plasma_energy_over_polarisations_eV": 3.13, "polarisation_of_plasmon_and_onset": "along c", "lowest_plasmon_eV": 10.98, "interband_onset_eV": null, "reflectance_percent": {"450 nm": 46, "550 nm": 42, "633 nm": 41, "650 nm": 40}, "permittivity_at_633_nm": {"ε1": 8.4, "ε2": 14}, "dip_in_reflectance": {"wavelength_nm": 660, "reflectance_percent": 39}, "interband_ε2": {"0.5 eV": 4.6, "0.75 eV": 7.3, "1 eV": 9.9, "1.25 eV": 15, "1.5 eV": 22, "2 eV": 14, "3 eV": 15, "5 eV": 6.2}, "colour_CIELAB": {"L*": 72, "a*": -2, "b*": -4, "C*": 5}, "sunlight_absorbed_by_an_opaque_piece_percent": 54, "daylight_through_a_10_nm_film_percent": 27, "width_of_hyperbolic_range_eV": 0.0, "absorption_of_a_small_sphere_in_water_um2_per_um3": {"400 to 700 nm": 12, "700 to 1350 nm": 6.3}, "mean_interband_ε2_from_800_to_2500_nm": 12}, "ground_state": {"method": "r²SCAN", "program": "dft", "energy_above_hull_meV_per_atom": 66, "magnetic_order": "none"}, "notes_on_the_results": {"notes": ["The free electrons' plasma energy is 3.27 eV (3.1 across c and 3.5 along c). The plasmon is given for light polarised along c, where the crystal conducts best. That polarisation's ε₁ first rises through zero at 0.94 eV, but with an ε₂ of 6.2 that is too damped to count as a plasmon. The lowest zero that is sharp, or has little loss, is the plasmon at 10.98 eV.", "Up to 8 eV, the mean ε₂ of the transitions between bands has local peaks of 22 at 1.5 eV and 19 at 2.4 eV. For light polarised along c, the ε₂ of the transitions between bands is already over 1 at 0.3 eV, the lowest energy that is looked at, so no onset is given. A clear window, in which it stays under 1 just above the plasmon, is looked for only where the plasmon lies under 5 eV.", "At 633 nm, by axis, ε is 11 + 18i across c and 3.4 + 6.6i along c. Depending on the polarisation, it reflects 46% across c and 29% along c, a contrast of 17 points.", "Between 0.5 and 5 eV, a small sphere of it in water absorbs with its most prominent peak at 0.86 eV, where its cross-section for each volume is 7.3 μm² per μm³ and ε is −3.3 + 5.7i for the polarisation that absorbs most. By 5 eV that cross-section has risen further, to 88. The sphere's plasmon needs ε₁ near −3.5 and a small ε₂.", "From 2.83 eV to 4.52 eV, ε₁ is negative for one polarisation and positive for another, and that is the widest of several such stretches. But to count as hyperbolic it has to be larger in size than ε₂ in both, and no such range is 0.05 eV wide. Within that stretch it comes nearest at 3.47 eV, where ε is −5.6 + 17i across c and 3.9 + 12i along c."]}, "run_times": {"this_property": ["r²SCAN single point with independent-particle optics (6 atoms, 405 k-points, 101 bands, k·p interpolation between the k-points): 69 s on 4 vCPUs (AMD EPYC)."]}}